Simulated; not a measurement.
{"formula": "HfO2", "space_group": "P2_1/c", "property": "point defect", "of": {"defect": "N on O's site", "site": ["O", "4e", 0.4302, 0.1667, 0.6556]}, "method": {"name": "HSE06 supercell at one k-point, with the atoms relaxed from where r²SCAN left them after a search in PBEsol, and corrected for its size, with r²SCAN's changes of energy in a larger supercell of 144 atoms", "program": "VASP 6.6.1, with our DFT code for the band gap and the permittivities, and pydefect 0.10.1 for the correction", "known_error": "Only two deep acceptors' levels were checked, which were 0.06 and 0.13 eV deeper than measured; those tests had no larger supercell and no relaxation in the hybrid."}, "notes": ["The remaining notes are on the crystal's structure and ground state.", "The gap in r²SCAN is typically 20 to 30% too narrow, by our tests."], "caution": "Some of these results are doubtful; see the notes after them.", "values": {"host_band_gap_eV": 5.72, "stable_charges": null, "transition_levels": [{"charges": "+3/+2", "above_valence_band_eV": 1.13, "below_conduction_band_eV": 4.59}, {"charges": "+2/0", "above_valence_band_eV": null, "below_conduction_band_eV": null}, {"charges": "0/-1", "above_valence_band_eV": 2.13, "below_conduction_band_eV": 3.59}], "capture_of_a_carrier": {"charge_before": 0, "captures": "electron", "zero_phonon_line_eV": 3.59, "relaxation_energy_eV": 1.32, "mean_phonon_energy_meV": 50, "huang_rhys_factor": 26.4, "classical_barrier_to_nonradiative_capture_eV": 0.97, "emission_peak_if_radiative_eV": 2.26, "emission_width_at_300_K_eV": 0.7}}, "structure": {"cell": {"a": 5.115, "b": 5.181, "c": 5.296, "beta": 99.48}, "sites": [["Hf", "4e", 0.2238, 0.0419, 0.2918], ["O", "4e", 0.0519, 0.7424, 0.5216], ["O", "4e", 0.4302, 0.1667, 0.6556]], "relaxed_in": "r²SCAN", "starting_structure": "a measured one from the Crystallography Open Database"}, "ground_state": {"method": "r²SCAN", "program": "our DFT code", "energy_above_hull_meV_per_atom": 0, "magnetic_order": "none"}, "notes_on_the_results": {"notes": ["Charges from +3 to −1 were calculated, in a supercell of 72 atoms whose images lie 9.5 Å apart. There, at one mean-value k-point, away from Γ, VASP relaxed 71 defect structures with PBEsol, and then, with r²SCAN, the best at each charge that the defect held. A relaxation stops, often at its first step in the second functional, once it is predicted to gain under 4 meV more in the first or 8 meV in the second, and that gain is counted. One that runs out of steps may have up to 50 meV left. The size correction (after Kumagai and Oba) uses a static permittivity of 15 to 20 by axis. Each of two sites of O had its own search through the charges. The numbers here are for the site O2, on which the defect costs least in r²SCAN, to within 0.05 eV, at a charge of +2.", "VASP then relaxed the perfect cell and five of the defect's structures in HSE06, on the same lattice. The perfect cell's atoms moved by up to 0.01 Å, which gained 0.02 eV, and the defect's structures were given the same moves beforehand. The valence-band top is the perfect cell's highest level, moved by r²SCAN's step from its k-point to the true top. The gap of 5.72 eV is HSE06's by our DFT code on r²SCAN's structure, plus the 0.03 eV by which relaxing widened it at the cell's k-point. These values leave out spin–orbit coupling, which hardly changes the ground state's gap.", "The study in r²SCAN has these doubts. The closed shell at a charge of +1 came out unstable beside a stable open one, from whose structure it wasn't started. So a lower form or spin of it may have been missed, and its energy and levels aren't settled. The hybrid started only from its structures, so a level beside a charge of +1 isn't settled here either.", "With r²SCAN, VASP also relaxed the states that are stable or nearly so in a larger supercell, of 144 atoms whose images lie 12.4 Å apart, and corrected them likewise. That changed their energies by +0.02 eV at +3, +0.04 eV at +2, +0.05 eV at +1, +0.01 eV at 0 and 0.00 eV at −1. HSE06 wasn't run in that cell, and its energies at those charges are given the same changes.", "As the Fermi level rises through the gap, the defect's charge seems to go from +3 to +2, then 0, then −1. (+3/+2) lies 1.13 eV above the valence-band top and 4.59 eV below the conduction-band bottom. (+2/0) isn't settled, and came out 1.77 eV above the valence-band top and 3.94 eV below the conduction-band bottom. It takes more than one electron at once, but there the charge +1 lies 0.04 eV higher, so near that a negative U isn't shown. (0/−1) lies 2.13 eV above the valence-band top and 3.59 eV below the conduction-band bottom.", "Counting from the valence-band top, the study from r²SCAN's energies, in HSE06's gap of 5.69 eV on r²SCAN's structure, has (+3/+2) at 0.93 eV; (+2/0) at 1.59 eV; (0/−1) at 2.10 eV. Not all of that study's levels are settled.", "At a charge of −1, it has 3 Hf at 1.99 to 2.06 Å, where O had 3 Hf at 2.04 to 2.13 Å. At a charge of 0, with one unpaired electron and 76% of the atoms' spin on one N, it has 3 Hf at 2.11 to 2.18 Å, where O had 3 Hf at 2.04 to 2.13 Å. At a charge of +2, with one unpaired electron and 72% of the atoms' spin on one N, it has 1 O at 1.39 Å and 2 Hf at 2.14 to 2.24 Å, where O had 3 Hf at 2.04 to 2.13 Å, and lies 0.9 Å off the site. At a charge of +3, it has 2 O at 1.44 to 1.50 Å and 1 Hf at 2.20 Å, where O had 3 Hf at 2.04 to 2.13 Å, and lies 0.9 Å off the site, and one O atom has moved 1.1 Å towards the defect's site.", "At a charge of +1 it can rearrange, but the best such structure that was found misses being stable by 0.04 eV where it comes nearest: it has 1 O at 1.50 Å and 3 Hf at 2.14 to 2.18 Å, where O had 3 Hf at 2.04 to 2.13 Å, and lies 0.5 Å off the site, and one O atom has moved 0.9 Å towards the defect's site.", "The defect's own relaxation in HSE06 gained 0.01 eV at +3, 0.01 eV at +2, 0.01 eV at +1, 0.01 eV at 0 and 0.00 eV at −1.", "At a charge of 0 the defect can capture an electron from the conduction-band bottom, which frees 3.59 eV. The atoms then move, by 2.9 amu^½ Å in mass-weighted distance, and give 1.32 eV to phonons, so the emission peaks at 2.26 eV. Of that relaxation, 0.37 eV is the correction for the cell's size, mostly for the ions' polarisation beyond it. The motion and its forces are only those within the cell. By the forces that set off that motion, the phonons' mean energy is 50 meV, and so the Huang–Rhys factor is 26. That makes the band 0.61 eV wide at half its height in the cold, and 0.70 eV at 300 K. The two states' parabolas cross 0.97 eV up, which is the classical barrier to capture without light. Any error in HSE06's gap passes into these energies. Stiff modes rule the phonons' mean energy, so the Huang–Rhys factor is a lower bound. In our one test, HSE06 put the emission of C in GaN 0.6 eV too low.", "The levels on the other site are only for information, and are from r²SCAN's energies in the first supercell, counted from HSE06's valence-band top. On O1 it costs 0.52 eV less in mid-gap, and has (+3/+1) at 1.23 eV; (+1/0) at 1.30 eV; (0/−1) at 1.48 eV.", "No charge more positive than +3 was calculated, though it may reach one, so a level may be missing. Only the nearest neighbours are listed, so longer bonds may be left out. An element's sites are numbered in the order in which the structure lists them.", "HSE06 often makes so wide a gap too narrow, by a few tenths of an eV or, in the widest, by over 2 eV, so levels may lie further from one edge or both than is given, and one just inside the true gap may be missed."]}, "run_times": {"this_property": ["Our DFT code, r²SCAN single point (12 atoms, 72 k-points): 15 s on 4 vCPUs (Intel Xeon).", "Our DFT code, HSE06 single point with band energies (12 atoms, 40 k-points, bands at 5 k-points): 63 s on 16 vCPUs (Intel Xeon).", "Our DFT code, r²SCAN single point with band energies (12 atoms, 126 k-points, bands at 4 k-points): 15 s on 4 vCPUs (Intel Xeon).", "Our DFT code, r²SCAN DFPT Γ-point phonons, permittivity and Born charges with their ground state (12 atoms, 72 k-points, further k-points of its own for the field's response): 29 s on 16 vCPUs (Intel Xeon).", "pydefect, finite-size charge corrections, 82 runs: 2 to 4 s each on 4 vCPUs, summing to 3.3 min.", "Its runs, timed or not, include those on the perfect crystal, and the semilocal search for the defect's structures."]}}